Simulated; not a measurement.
{"formula": "Ni2Pd2Cu", "space_group": "Cmmm", "property": "magnetic moments under pressure", "method": {"name": "r²SCAN, from cells of slightly less and more volume with the shape and atoms relaxed, at 0 K", "program": "dft", "known_error": "In our tests of r²SCAN on three strongly magnetic metals, the net moment's fall with pressure was within 12% of the measured one in two of them, but three times too small in YFe₂, and in 29 crystals whose d ln m/d ln V was 1 or more, another meta-GGA found no magnetic order in half, and typically differed by a factor of two in the rest."}, "notes": ["The remaining notes are on the crystal's structure and ground state.", "r²SCAN can give a metal moments that are too large, or that the real one lacks, and can choose the wrong order."], "caution": "Some of these results are doubtful; see the notes after them.", "values": {"log_moment_slope_with_log_volume": 0.62, "hydrostatic_bulk_modulus_GPa": 182}, "structure": {"cell": {"a": 3.938, "b": 12.302, "c": 2.622}, "sites": [["Ni", "4i", 0, 0.2, 0], ["Pd", "4j", 0, 0.39, 0.5], ["Cu", "2a", 0, 0, 0]], "relaxed_in": "r²SCAN", "starting_structure": "a calculated one from the Alexandria database"}, "ground_state": {"method": "r²SCAN", "program": "dft", "energy_above_hull_meV_per_atom": 114, "magnetic_order": "ferromagnetic"}, "notes_on_the_results": {"notes": ["With 2% less and more volume (steps of 0.02 in ln V), and the shape and atoms relaxed, in the same magnetic order, the pressure changes by +3.84 and −3.45 GPa, which is a bulk modulus of 182 GPa. Each 1% of volume changes a by 0.32%, b by 0.32% and c by 0.36%.", "The integral of the spin density's size, which is 0.46 μB per atom, changes by −1.27% when squeezed and by +1.21% when stretched, so d ln m/d ln V is 0.62. The net moment changes by −0.022 and +0.021 μB per formula unit.", "Its elastic constants didn't settle whether the structure is mechanically stable, and these results are for it with its symmetry kept."]}, "run_times": {"this_property": ["r²SCAN relaxation in a fixed cell, 8 runs (5 atoms, 1,404 k-points, spin-polarised): from 8 s (1 step) to 39 s (3 steps) on 16 vCPUs, summing to 2.2 min."]}}